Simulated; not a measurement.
{"property": "binding of a point defect to a dislocation", "host": "SiC", "host_structure": "4H", "dislocation": "basal 30° Shockley partial", "burgers_vector": "1/3⟨1-100⟩, 1.78 Å long", "line": "⟨11-20⟩", "glide_plane": "(0001)", "core": "Si core", "form": "glide set, with its core atoms paired along the line", "defect": "C vacancy", "series": ["Substitutes for C, and its vacancy, at the basal 30° Shockley partial (Si core) in 4H-SiC, by defect", "C vacancy at the dislocations of 4H-SiC, by dislocation"], "definition": "The defect's energy in the perfect crystal less that at its best place found at the core, each over the same cell without it, so that a positive value means attraction. The defect is defined by the atoms added and removed, and may take any shape. The main value has the Fermi level at the middle of each method's own gap, and on each side the charge that HSE06 makes stable there, among those found. The cores' own bands keep their filling.", "cell": "A periodic cell of 896 atoms, 12.3 Å long along the line, has two straight dislocations of opposite sign, joined by a ribbon of single Shockley stacking fault. Each lies 17 Å from the nearest other, and the cell was strained to cancel its mean stress, except along the line. The two cores are chemically unlike. One dislocation takes the defect.", "method": "Plane-wave PAW DFT in our DFT code, at 0 K, with no vibrations or spin–orbit coupling. Every run has a cutoff of 330 eV (the middle of its fade, and below the program's default for many elements) and Gaussian smearing of 0.01 eV. r²SCAN relaxed the structures, at its own lattice. The values in HSE06 and a dielectric-dependent r²SCAN hybrid (15.1% exact exchange, which is 1/ε∞ in r²SCAN) are single points on those. Each supercell's energy follows our DFT code's search for lower electronic states, magnetic ones included. The reference is a perfect supercell of 896 atoms with the same length along the line. Forces are under 0.02 eV/Å, at the k-point (¼, ¼, ¼). Charged cells have Kumagai and Oba's correction, with r²SCAN's static permittivity (a mean of 10.0), and the two cells are aligned by the potential at the atoms farthest from the cores. A charge counts only where our own test finds its carriers bound to the defect, and not spread through the cell or along a core. A carrier that only a hybrid's own relaxation would trap is missed.", "search": "At the core the learned potential PET-MAD made 68 relaxations, from unlike sites and from random leaps. At each charge of the main search another learned potential relaxed 48 starts. In 136 more in all, a neighbour had filled the vacancy. DFT relaxed 20 structures: the lowest of those and some sites picked for their strain or bonding, and at other charges its own lowest and some with a bond opened. The perfect crystal was searched likewise, with 11 in DFT.", "known_errors": "This kind of calculation missed its small check against measurements. In Si, r²SCAN binds neutral O 44% and neutral B 90% more strongly than measured, and neutral Au 53% more weakly, though measurements average over sites. A weaker check of sites, mostly against images of nitride alloys, passed with 9 of 10: in eight cases in GaN, AlN and diamond (four from one experiment) r²SCAN puts the solute on the observed side of the core, as its size alone would, and in GaN it picks the dislocation that gathers more Al, but not the one that gathers more Mg. Binding energies in other hosts, and the charge levels, are unchecked. In 15 repeats, a cell with 1.8 times the atoms changed r²SCAN's binding by 0.025 eV (3%) on average, and by up to 0.08 eV (20%) for a charged dopant in GaAs. In 5, a longer line changed it by 0.016 eV (1%) on average. In 29 random cases, two searches from different seeds, one twice as wide and neither with exchanges of atoms, gave main values within 0.05 eV in 25. For a vacancy and an interstitial in SiC they differed by 0.6 and 0.7 eV (19 and 66%). In 6 cases the energy at some charge differed by over 0.1 eV, so the other charges and the levels are less sure. On 67 bindings in 14 semiconductors, r²SCAN in VASP differed by 0.024 eV (2%) on average, and at most by 0.18 eV (43%), for Cu in InP. That leaves out five in which VASP ended in another spin state, and those in which it gave no value. In 58 tests of r²SCAN, PBEsol and RPBE on small cells, these settings gave forces within 0.5% of those at 600 eV with the default cores.", "charge": {"at_the_core": 0, "in_the_perfect_crystal": 2}, "binding_energy_eV": {"r²SCAN": 2.27, "HSE06": 2.06, "dielectric-dependent r²SCAN hybrid": 2.18}, "agreement": "All find attraction. They span 0.21 eV, or 10% of their mean size.", "by_charge": {"+2": {"r²SCAN at the core": "3 Si at 1.64–2.07 Å from the defect's middle, 0.0 μB", "r²SCAN in the perfect crystal": "4 Si at 2.00–2.07 Å from the defect's middle, 0.0 μB", "binding_eV": {"r²SCAN": 1.11, "HSE06": 1.08}}, "+1": {"r²SCAN at the core": "4 Si at 1.64–2.05 Å from the defect's middle, 1.0 μB", "r²SCAN in the perfect crystal": "4 Si at 1.91–1.94 Å from the defect's middle, 1.0 μB", "binding_eV": {"r²SCAN": 1.72, "HSE06": 1.71}}, "0": {"r²SCAN at the core": "4 Si at 1.68–1.91 Å from the defect's middle, 0.0 μB", "r²SCAN in the perfect crystal": "4 Si at 1.82–1.86 Å from the defect's middle, 0.0 μB", "binding_eV": {"r²SCAN": 2.33, "HSE06": 2.32}}, "−1": {"r²SCAN at the core": "4 Si at 1.58–1.83 Å from the defect's middle, 1.0 μB", "r²SCAN in the perfect crystal": "4 Si at 1.52–1.87 Å from the defect's middle, 1.0 μB", "binding_eV": {"r²SCAN": 2.31, "HSE06": 2.3}}, "−2": {"r²SCAN at the core": "4 Si at 1.47–1.77 Å from the defect's middle, 0.0 μB, but not stable while the clean core is neutral, so the core itself may hold these carriers", "r²SCAN in the perfect crystal": "4 Si at 1.18–1.86 Å from the defect's middle, 0.0 μB"}}, "charge_levels": {"about": "Transitions between the charges that count, in eV above the perfect crystal's valence edge, so with no shallow, hydrogen-like ones. HSE06 has only the charges that r²SCAN makes stable in or near its gap, at the core or in the crystal. The core's are given only within the window in which the clean core stays neutral, as judged by the clean array's bands and by opening a bond to trap two carriers.", "r²SCAN": {"crystal's_gap": 2.61, "in_the_perfect_crystal": {"+2/+1": 1.23, "+1/0": 1.44, "0/−1": 2.24, "−1/−2": 2.36}, "window": [0.44, 2.44], "at_the_core": {"+2/+1": 0.62, "+1/0": 0.83, "0/−1": 2.26}, "binding_eV_with_the_Fermi_level_at_the_window's_ends": [1.11, 2.23]}, "HSE06": {"crystal's_gap": 3.14, "in_the_perfect_crystal": {"+2/+1": 1.67, "+1/0": 1.73, "0/−1": 2.73, "−1/−2": 2.74}, "window": [0.72, 2.96], "at_the_core": {"+2/+1": 1.04, "+1/0": 1.11, "0/−1": 2.76}, "binding_eV_with_the_Fermi_level_at_the_window's_ends": [1.08, 2.08]}}, "by_place": {"about": "r²SCAN's binding at each unlike place that it relaxed, with the charge 0 there and in the perfect crystal. The crystal has hexagonal and cubic sites, and the reference is the lower, so a place of the other sort includes their difference.", "columns": ["x from the core's middle (Å)", "y", "the clean site's volume (% over the crystal's)", "nearest atoms", "binding (eV)"], "rows": [[-1.6, -0.4, -2.2, "4 Si at 1.68–1.91 Å from the defect's middle", 2.33], [1.7, -0.4, -0.2, "4 Si at 1.68–1.90 Å from the defect's middle", 2.31], [-1.6, -0.4, -2.2, "4 Si at 1.36–1.96 Å from the defect's middle", 1.67], [-1.5, -0.4, 4.9, "4 Si at 1.81–1.98 Å from the defect's middle", 1.62], [1.7, -0.4, -0.2, "4 Si at 1.35–1.96 Å from the defect's middle", 1.6], [1.6, -0.4, 6.8, "4 Si at 1.80–1.98 Å from the defect's middle", 1.56], [-0.3, -2.8, 7.5, "4 Si at 1.47–2.10 Å from the defect's middle", 0.87], [-6.6, -10.5, -0.5, "4 Si at 1.83–1.87 Å from the defect's middle", 0.12, "between the dislocations"]]}, "structures_in_r²SCAN": {"about": "Of the main states. Atoms are given in Å from the middle of the defect, with z along the line, and at the core y normal to (0001). The crystal's nearest neighbours are 1.89 Å apart.", "clean_core": {"period_ang": 6.16, "in_6.16_ang_of_line": {"rings_of_3_4_5_or_7_atoms": {"5": 3}, "atoms_without_their_four_usual_neighbours": {"Si bonded to 3 C and 1 Si": 2}}, "shortest_and_longest_bonds_ang": {"Si–C": [1.83, 1.99], "Si–Si": [2.36, 2.36]}, "least_and_greatest_bond_angle_deg": [91, 124]}, "at_the_core": {"ang_from_the_core's_middle": 1.6, "side": "away from the extra half-plane (stretched)", "clean_site's_Voronoi_volume_percent_over_the_crystal's": -2.2, "clean_site's_neighbours": {"Si": 4}, "electron's_potential_energy_at_the_clean_site_over_the_far_atoms'_eV": -0.03, "nearest_atoms": "4 Si at 1.68–1.91 Å from the defect's middle", "ang_off_its_site": 0.0, "host_atoms_that_moved_over_0.3_bonds": 0, "moment_added_to_the_cell_muB": 0.0, "atoms": ["Si 1.43 0.86 -0.13", "Si -0.77 0.37 1.55", "Si -0.64 0.79 -1.57", "Si 0.18 -1.82 0.54", "C -2.42 0.02 -1.38", "C 1.18 -2.33 -1.04", "C -0.91 2.42 1.36", "Si 1.61 0.81 2.40", "C -1.55 -2.56 0.33", "C -2.59 -0.05 1.67", "C 0.13 0.05 -3.11", "C 1.66 2.70 -0.30", "C 3.14 0.06 -0.57", "C 0.14 -0.01 3.19", "Si -0.10 3.23 -0.17", "C -0.93 2.63 -1.71", "Si 0.28 -1.80 -2.73", "Si -2.40 -1.88 -1.25"]}, "in_the_perfect_crystal": {"nearest_atoms": "4 Si at 2.00–2.07 Å from the defect's middle", "ang_off_its_site": 0.0, "host_atoms_that_moved_over_0.3_bonds": 0, "moment_added_to_the_cell_muB": 0.0, "charge_correction_eV": 0.28, "atoms": ["Si -0.94 0.67 -1.63", "Si -0.94 0.67 1.63", "Si 1.88 0.67 0.00", "Si 0.00 -2.07 0.00", "C 2.65 -0.01 1.54", "C -2.66 -0.01 -1.52", "C -2.66 -0.01 1.52", "C 2.65 -0.01 -1.54", "C 0.01 -0.01 -3.07", "C 0.01 -0.01 3.07", "C 0.89 -2.50 -1.54", "C 0.89 -2.50 1.54", "C -1.78 -2.50 0.00", "C -0.89 2.52 -1.53", "C -0.89 2.52 1.53", "C 1.77 2.52 0.00", "Si 0.00 3.16 0.00"]}}, "run_times": ["r²SCAN relaxation of the host alone in the dipole's cell, with a search for lower electronic states, in our DFT code (896 atoms): 552 s on 32 vCPUs (AMD EPYC).", "a search of a defect's sites and shapes, with the learned potential PET-MAD, 2 runs (896 atoms): 217 to 391 s each on 16 vCPUs (AMD EPYC, Intel Xeon).", "r²SCAN relaxation of the defect in the dipole's cell, with a search for lower electronic states, in our DFT code, 20 runs (895 atoms): 737 to 3,152 s each on 32 vCPUs (AMD EPYC, Intel Xeon).", "relaxations with a learned potential, and not DFT, 20 runs (895 atoms): 6 to 18 s each on one shared H100.", "HSE06 single point of the defect in the dipole's cell, with a search for lower electronic states, in our DFT code, 5 runs (895 atoms): 53 to 59 s each on one H200.", "HSE06 single point of the host alone in the dipole's cell, with a search for lower electronic states, in our DFT code (896 atoms): 57 s on one H200.", "r²SCAN relaxation of carriers that the clean core traps, in the dipole's cell, with a search for lower electronic states, in our DFT code, 2 runs (896 atoms): 548 to 551 s each on 32 vCPUs (AMD EPYC).", "HSE06 single point of carriers that the clean core traps, in the dipole's cell, with a search for lower electronic states, in our DFT code (896 atoms): 56 s on one H200.", "dielectric-dependent r²SCAN hybrid single point of the defect in the dipole's cell, with a search for lower electronic states, in our DFT code (895 atoms): 77 s on one H200.", "dielectric-dependent r²SCAN hybrid single point of the host alone in the dipole's cell, with a search for lower electronic states, in our DFT code (896 atoms): 78 s on one H200.", "r²SCAN relaxation of the host alone in the perfect supercell, with a search for lower electronic states, in our DFT code (896 atoms): 455 s on 32 vCPUs (AMD EPYC).", "r²SCAN relaxation of the defect in the perfect supercell, with a search for lower electronic states, in our DFT code, 11 runs (895 atoms): 725 to 3,381 s each on 32 vCPUs (AMD EPYC, Intel Xeon).", "HSE06 single point of the defect in the perfect supercell, with a search for lower electronic states, in our DFT code, 5 runs (895 atoms): 57 to 67 s each on one H200.", "HSE06 single point of the host alone in the perfect supercell, with a search for lower electronic states, in our DFT code (896 atoms): 61 s on one H200.", "dielectric-dependent r²SCAN hybrid single point of the defect in the perfect supercell, with a search for lower electronic states, in our DFT code (895 atoms): 78 s on one H200.", "dielectric-dependent r²SCAN hybrid single point of the host alone in the perfect supercell, with a search for lower electronic states, in our DFT code (896 atoms): 88 s on one H100."]}